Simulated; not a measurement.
{"formula": "Li2YNpCl8", "space_group": "P2/m", "property": "refractive index and optical absorption", "method": {"name": "r²SCAN+rVV10 by independent particles, moved to HSE06's gap, without excitons, local fields, phonons or spin–orbit coupling", "program": "dft", "known_error": "We have no test on magnets, and in our tests on 54 other crystals with direct gaps over 1.2 eV, it missed the refractive index measured below the gap by 3% on average."}, "notes": ["In a magnet one shift for all transitions is crude, and those within an ion's own shell, which colour many such crystals, are missing. With Np, spin–orbit coupling could lower the edge by anything from almost nothing to about 1.2 eV, and no value from this spectrum is corrected for that. If p, d or f levels of Np form a band edge, spin–orbit coupling mixes them, which can brighten a weak or forbidden transition, though not one that parity forbids, and can shrink the spread between polarisations. r²SCAN+rVV10 misplaces the f levels of Np, so the transitions from or to them are unreliable.", "Spin–orbit coupling, which is left out, splits a partly filled f shell, and may change the gap and this spectrum markedly.", "The onsets share the error of HSE06's gap. We have no test on such magnets, and in our tests on four magnetic dioxides of actinides HSE06 missed the measured gap by 0.3 eV on average.", "Coordinates of k are in the reciprocal axes of the conventional cell.", "The remaining notes are on the crystal's structure and ground state.", "A partly filled 5f shell has several states in r²SCAN, and a calculation can end in one that is up to 0.1 eV per atom above the lowest, with another gap and another ranking of the magnetic orders.", "The ground state's moments on neptunium are the spins alone, without the orbital moments that spin–orbit coupling brings. The real moments on neptunium, and their order, may be quite different, or they may vanish.", "r²SCAN puts the filled 5f levels of neptunium too high and the empty ones too low, so the real gap may be much wider than r²SCAN's, as it was by 1.5 to 2 eV in our tests of three dioxides.", "With spin–orbit coupling a gap in r²SCAN+rVV10 is usually too narrow, so it needn't be nearer the real one than the gap without.", "r²SCAN+rVV10 can choose the wrong magnetic order, or give one to a crystal that really has none."], "caution": "The crystal's structure or ground state is in some doubt; see the notes after the results.", "structure": {"cell": {"a": 5.999, "b": 8.078, "c": 6.219, "beta": 91.26}, "sites": [["Li", "2i", 0, 0.244, 0], ["Y", "1g", 0.5, 0, 0.5], ["Np", "1h", 0.5, 0.5, 0.5], ["Cl", "2m", 0.2258, 0, 0.1691], ["Cl", "2n", 0.2193, 0.5, 0.1563], ["Cl", "4o", 0.2614, 0.2409, 0.6718]], "relaxed_in": "r²SCAN+rVV10", "starting_structure": "a calculated one from the Alexandria database"}, "values": {"refractive_index_at_long_wavelengths": 1.77, "electronic_permittivity": 3.13, "refractive_index_at_589_nm": 1.81, "refractive_index_at_589_nm_by_polarisation": {"at 38° from a": 1.75, "at 40° from c": 1.81, "along b": 1.85}, "birefringence_at_long_wavelengths": 0.073, "birefringence_at_589_nm": 0.094, "abbe_number": 28, "onset_of_direct_absorption_at_1_per_μm_eV": 3.45, "onset_above_band_gap_eV": 0.28, "onset_of_direct_absorption_at_10_per_μm_eV": 6.9, "direct_absorption_at_589_nm_per_μm": 0, "efficiency_of_an_ideal_solar_cell_0.5_μm_thick_by_direct_absorption_percent": 1.8}, "ground_state": {"method": "r²SCAN+rVV10", "program": "dft", "energy_above_hull_meV_per_atom": 76, "magnetic_order": "ferromagnetic", "kind_of_order_is_decided_in_this_method": false}, "notes_on_the_results": {"notes": ["Every transition is moved up by 1.32 eV, which makes the least direct gap 3.18 eV, as in HSE06. That is also its band gap, to within 0.02 eV.", "The transition across r²SCAN+rVV10's least direct gap, at the zone-boundary point k = (0, 0.5, 0), is forbidden or nearly so: its Kane energy 2|p|²/m is under 0.01 eV. No transition at that point up to 3.0 eV higher has a mean Kane energy of 1 eV.", "Some polarisation reaches 1 per μm at 3.20 eV, and each has done so by 3.58 eV. But they don't all reach it at once until 4.42 eV.", "Up to 10 eV, the mean ε₂, smoothed by 0.1 eV, has peaks of 0.66 at 3.6 eV, 0.49 at 4.8 eV, 3.5 at 7.6 eV and 3.0 at 9.2 eV.", "Sunlight (AM1.5G) offers 1.1 mA/cm² above the band gap of 3.17 eV, of which a film 500 nm thick on a mirror, with no reflection at its front, absorbs 0.7. With only the radiative loss of a perfect absorber with that gap, a film's efficiency would be 1.8%.", "The remaining notes are on the crystal's structure and ground state.", "The magnetic order is undecided, since the lowest states are too close to rank with confidence.", "The magnetic order is in doubt, since the runs that ranked the orders may have filled the orbitals differently."]}, "run_times": {"this_property": ["HSE06 single point with band energies, 2 runs (12 atoms, 24 k-points, bands at 6 k-points, spin-polarised): 3.4 to 4.7 min each on 16 vCPUs (Intel Xeon).", "PBEsol+U single point, 2 runs (12 atoms, 8 k-points, spin-polarised): 7 to 51 s each on 4 vCPUs (Intel Xeon).", "PBEsol+U search for the lowest filling of the orbitals (12 atoms, 8 k-points, spin-polarised, light settings): 50 s on 4 vCPUs (Intel Xeon).", "r²SCAN+rVV10 single point with independent-particle optics, 2 runs (12 atoms, 144 k-points, spin-polarised): 95 s (1 k-point for the optics, 39 empty bands) and 7.9 min (73 empty bands, k·p interpolation between the k-points) on 16 vCPUs (Intel Xeon).", "Together these used 4.8 vCPU-hours."]}}